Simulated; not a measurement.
{"formula": "Mo5Ge3", "space_group": "I4/mcm", "property": "optical response and colour of a metal", "method": {"name": "r²SCAN", "program": "dft", "known_error": "In our tests on 21 metals, its reflectance near 633 nm missed the measured one by 4 percentage points in the median, but by 19 to 28 in copper, TiN and AuAl₂, and in an earlier test by 38 in VN."}, "notes": ["The spectrum is that of independent particles, without local fields or spin–orbit coupling. The free electrons' damping isn't calculated, but taken as 0.1 eV. The transitions between bands are smeared by 0.1 eV, and their lifetimes, which would smooth peaks and dips, are left out.", "A reflectance is a flat surface's at normal incidence, and the colour is that of its mirror reflection in daylight. They and ε are means over polarisations. The film is free-standing and has that mean ε, and the sunlight is AM1.5G. The sphere is far smaller than the wavelength, and a value for a range is a mean over photon energy.", "The lowest plasmon is taken as the first energy at which ε₁ rises through zero with an ε₂ under 2, or under 5 if that zero is sharp. The strongest peak of energy loss can lie far higher. Over 8 eV ε₁ often grazes zero, so the plasmon can be many eV wide, and another zero could have counted. Its energy hasn't been tested against measurement."], "values": {"unscreened_plasma_energy_of_free_electrons_eV": 3.17, "least_unscreened_plasma_energy_over_polarisations_eV": 3.02, "polarisation_of_plasmon_and_onset": "along c", "lowest_plasmon_eV": 22.44, "interband_onset_eV": null, "reflectance_percent": {"450 nm": 56, "550 nm": 56, "633 nm": 56, "650 nm": 56}, "permittivity_at_633_nm": {"ε1": 4.7, "ε2": 26}, "interband_ε2": {"0.5 eV": 92, "0.75 eV": 76, "1 eV": 66, "1.25 eV": 40, "1.5 eV": 30, "2 eV": 26, "3 eV": 21, "5 eV": 12}, "colour_CIELAB": {"L*": 80, "a*": -1, "b*": -1, "C*": 1}, "sunlight_absorbed_by_an_opaque_piece_percent": 38, "daylight_through_a_10_nm_film_percent": 16, "width_of_hyperbolic_range_eV": 0.0, "absorption_of_a_small_sphere_in_water_um2_per_um3": {"400 to 700 nm": 10, "700 to 1350 nm": 4.1}, "mean_interband_ε2_from_800_to_2500_nm": 60}, "structure": {"cell": {"a": 9.848, "c": 4.957}, "sites": [["Mo", "4b", 0, 0.5, 0.25], ["Mo", "16k", 0.0775, 0.2299, 0], ["Ge", "4a", 0, 0, 0.25], ["Ge", "8h", 0.1679, 0.6679, 0]], "relaxed_in": "r²SCAN", "starting_structure": "a calculated one from the Materials Project"}, "ground_state": {"method": "r²SCAN", "program": "dft", "energy_above_hull_meV_per_atom": 47, "magnetic_order": "none"}, "notes_on_the_results": {"notes": ["The free electrons' plasma energy is 3.17 eV (3.0 across c and 3.4 along c). The plasmon is given for light polarised along c, where the crystal conducts best. That polarisation's ε₁ first rises through zero at 0.80 eV, but with an ε₂ of 51 that is too damped to count as a plasmon. The lowest zero that is sharp, or has little loss, is the plasmon at 22.44 eV.", "Up to 8 eV, the mean ε₂ of the transitions between bands has a local peak of 14 at 6.5 eV. For light polarised along c, the ε₂ of the transitions between bands is already over 1 at 0.3 eV, the lowest energy that is looked at, so no onset is given. A clear window, in which it stays under 1 just above the plasmon, is looked for only where the plasmon lies under 5 eV.", "At 633 nm, by axis, ε is 7.4 + 26i across c and −0.63 + 27i along c. Depending on the polarisation, it reflects 54% across c and 59% along c, a contrast of 4 points by the unrounded values.", "The absorption of a small sphere of it in water has no strong, clear peak between 0.5 and 5 eV, but rises to 41 μm² per μm³ by 5 eV. The sphere's plasmon needs ε₁ near −3.5 and a small ε₂.", "From 4.09 eV to 5.79 eV, ε₁ is negative for one polarisation and positive for another, and that is the widest of several such stretches. But to count as hyperbolic it has to be larger in size than ε₂ in both, and no such range is 0.05 eV wide. Within that stretch it comes nearest at 4.92 eV, where ε is −1.7 + 12i across c and 2.1 + 13i along c."]}, "run_times": {"this_property": ["r²SCAN single point with independent-particle optics (16 atoms, 320 k-points, 124 empty bands): 47 min on 4 vCPUs (AMD EPYC)."]}}